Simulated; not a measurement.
{"formula": "Ba8P5H", "space_group": "I-4", "property": "band gap", "method": {"name": "HSE06, without phonons or spin–orbit coupling, but for the values that name the coupling", "program": "dft", "known_error": "In our tests on 150 semiconductors to which it gave 1 to 4 eV, HSE06 missed the measured gap by 0.3 eV on average, and was up to about 1 eV too narrow in ionic ones."}, "notes": ["HSE06's band edges were sought on its k-mesh, at points where the ground state's bands lie at or near their edges, and where its own levels pointed to a narrower gap. So a place that symmetry doesn't fix is usually taken from those bands, and is only rough.", "Coordinates of k are in the reciprocal axes of the conventional cell."], "values": {"band_gap_eV": 1.91, "gap_type": "indirect", "valence_top_at": "near k = (0.03, 0.11, 0)", "conduction_bottom_at": "near k = (0, 0, 0.11)", "least_direct_gap_eV": 1.94, "least_direct_gap_at": "Γ", "band_gap_with_spin_orbit_eV": 1.89}, "structure": {"cell": {"a": 9.679, "c": 9.707}, "sites": [["Ba", "8g", 0.0679, 0.3132, 0.9336], ["Ba", "8g", 0.0727, 0.1783, 0.3065], ["P", "2a", 0, 0, 0], ["P", "8g", 0.1279, 0.2461, 0.6234], ["H", "2c", 0, 0.5, 0.25]], "relaxed_in": "r²SCAN+rVV10", "starting_structure": "a calculated one, made by putting other elements into a structure from the Materials Project or the Crystallography Open Database and relaxing it with the learned potential PET-OMat"}, "ground_state": {"method": "r²SCAN+rVV10", "program": "dft", "energy_above_hull_meV_per_atom": 7, "band_gap_eV": 1.52, "magnetic_order": "none"}, "notes_on_the_results": {"notes": ["At their nearest, the two edges' k-points lie 0.10 Å⁻¹ apart.", "The gap with spin–orbit coupling is HSE06's, less the 0.02 eV that the coupling takes from the gap in r²SCAN on this structure."]}, "run_times": {"this_property": ["HSE06 single point with band energies (14 atoms, 3×3×3 k-mesh, bands at 6 k-points): 20 s on 16 vCPUs (AMD EPYC).", "r²SCAN single point, 2 runs (14 atoms): 10 s (3×3×3 k-mesh) and 24 s (96 k-points) on 4 vCPUs (Intel Xeon).", "r²SCAN single point with band energies (14 atoms, 3×3×3 k-mesh, bands at 34 k-points): 9 s on 16 vCPUs (AMD EPYC).", "r²SCAN single point with band energies, 2 runs (14 atoms, 3×3×3 k-mesh): 11 s (bands at 3 k-points) and 33 s (bands at 30 k-points) on 4 vCPUs.", "r²SCAN+SOC single point with band energies (14 atoms, 3×3×3 k-mesh, with a search for the band edges over many further k-points): 53 s on 16 vCPUs (AMD EPYC).", "Together these used 27 vCPU-minutes.", "Of these, the runs added for a study of the band edges with spin–orbit coupling (methods run: r²SCAN, r²SCAN+SOC) used 22 vCPU-minutes.", "A calculation may also rest on runs that weren't added for it."]}}